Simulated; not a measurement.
{"formula": "CaCTeO5", "space_group": "Pbca", "property": "phonon spectrum", "method": {"name": "harmonic phonons by finite displacements in r²SCAN", "program": "The DFT code for the forces and phonopy 4.13 for the interpolation, with our own scripts for the force constants and sums", "known_error": "In our tests of r²SCAN on insulators without moments, the highest optical frequency at Γ, without any longitudinal shift, was typically 1.3% from the measured one (91 crystals) and the entropy at 298 K 1.2% (62), with nine in ten within about 6 and 4%, but one soft polar mode was 30% too low."}, "notes": ["The force constants are from frozen waves at 8 distinct wavevectors, on a superlattice that is at least 13 Å across.", "The LO–TO splitting is from Born charges and ε∞ found by perturbation theory with r²SCAN.", "The sums over the modes are given whether or not the crystal survives to each temperature, and leave out anharmonicity and thermal expansion.", "An instability between the calculated wavevectors could be missed, as could a weak one to a uniform strain.", "The Debye temperature is that of a Debye spectrum with the same mean frequency, and can lie far from the usual one, which rests on the sound waves.", "The dispersion's lines are in the reciprocal axes of the conventional cell, and run from Γ up to the wave that doubles the primitive cell. A point with * is interpolated, which is least sure for the lowest branches, and can make a real mode imaginary. At ζ = 0 the longitudinal modes have their shift for that direction. Only the lowest and the highest modes are listed, and … stands for the rest.", "Wavevectors q are in the reciprocal axes of the conventional cell.", "The values leave out spin–orbit coupling.", "The remaining notes are on the crystal's structure and ground state.", "The gap in r²SCAN is typically 20 to 30% too narrow, by our tests."], "structure": {"cell": {"a": 6.94, "b": 11.176, "c": 10.588}, "sites": [["Ca", "8c", 0.0189, 0.1721, 0.01], ["C", "8c", 0.2353, 0.2385, 0.2439], ["Te", "8c", 0.0922, 0.5154, 0.8665], ["O", "8c", 0.0213, 0.6086, 0.0263], ["O", "8c", 0.1426, 0.1391, 0.2252], ["O", "8c", 0.1572, 0.5031, 0.4194], ["O", "8c", 0.2199, 0.7301, 0.8574], ["O", "8c", 0.2272, 0.6961, 0.6492]], "relaxed_in": "r²SCAN", "starting_structure": "a measured one from the Crystallography Open Database"}, "values": {"has_imaginary_modes": false, "highest_frequency_cm-1": 1559, "optical_frequencies_at_gamma_cm-1": [59, 64, 71, 72, 73, 80, 84, 89, 90, 96, 98, 105, 108, 109, 114, 118, 120, 120, 122, 123, 126, 129, 135, 139, 139, 140, 142, 144, 147, 147, 150, 152, 153, 155, 157, 157, 158, 163, 164, 164, 168, 169, 171, 172, 172, 175, 176, 176, 177, 183, 183, 184, 184, 185, 190, 191, 192, 195, 198, 198, 199, 200, 203, 206, 208, 214, 214, 216, 216, 219, 219, 221, 225, 231, 233, 234, 234, 236, 236, 239, 241, 249, 249, 250, 253, 255, 262, 262, 262, 267, 270, 270, 273, 278, 280, 282, 282, 284, 290, 292, 295, 308, 315, 315, 315, 365, 366, 374, 385, 385, 385, 386, 391, 394, 395, 400, 402, 491, 491, 504, 504, 507, 507, 511, 519, 598, 607, 610, 628, 642, 646, 646, 650, 693, 693, 696, 696, 697, 697, 698, 698, 717, 718, 719, 719, 719, 720, 720, 721, 756, 762, 763, 764, 786, 789, 796, 796, 837, 837, 837, 837, 850, 850, 850, 851, 1087, 1088, 1088, 1088, 1089, 1089, 1090, 1090, 1364, 1369, 1380, 1382, 1396, 1400, 1407, 1432, 1482, 1488, 1494, 1496, 1499, 1510, 1530, 1559], "frequencies_at_zone_boundary_cm-1": {"q = (0, 1/2, 0)": [39, 39, 46, 46, 73, 73, 74, 74, 77, 77, 83, 83, 88, 88, 101, 101, 114, 114, 124, 124, 124, 124, 129, 129, 131, 131, 139, 139, 144, 144, 148, 148, 151, 151, 152, 152, 159, 159, 161, 161, 164, 164, 165, 165, 167, 167, 168, 168, 175, 175, 179, 179, 180, 180, 185, 185, 188, 188, 198, 198, 203, 203, 206, 206, 207, 207, 209, 209, 212, 212, 214, 214, 219, 219, 224, 224, 228, 228, 239, 239, 239, 239, 241, 241, 248, 248, 258, 258, 260, 260, 262, 262, 265, 265, 272, 272, 275, 275, 288, 288, 290, 290, 300, 300, 308, 308, 315, 315, 366, 366, 380, 380, 385, 385, 388, 388, 397, 397, 414, 414, 491, 491, 505, 505, 505, 505, 537, 537, 602, 602, 621, 621, 646, 646, 647, 647, 694, 694, 695, 695, 696, 696, 698, 698, 718, 718, 718, 718, 720, 720, 721, 721, 759, 759, 763, 763, 787, 787, 796, 796, 837, 837, 837, 837, 850, 850, 850, 850, 1088, 1088, 1088, 1088, 1089, 1089, 1091, 1091, 1386, 1386, 1388, 1388, 1394, 1394, 1432, 1432, 1485, 1485, 1498, 1498, 1511, 1511, 1545, 1545], "q = (0, 0, 1/2)": [40, 40, 46, 46, 70, 70, 71, 71, 83, 83, 93, 93, 95, 95, 100, 100, 117, 117, 117, 117, 124, 124, 124, 124, 131, 131, 140, 140, 141, 141, 146, 146, 149, 149, 155, 155, 156, 156, 161, 161, 164, 164, 165, 165, 167, 167, 170, 170, 172, 172, 176, 176, 179, 179, 184, 184, 187, 187, 197, 197, 198, 198, 201, 201, 204, 204, 209, 209, 210, 210, 217, 217, 220, 220, 222, 222, 231, 231, 235, 235, 236, 236, 241, 241, 242, 242, 248, 248, 256, 256, 264, 264, 268, 268, 271, 271, 281, 281, 290, 290, 291, 291, 304, 304, 315, 315, 321, 321, 370, 370, 384, 384, 388, 388, 388, 388, 397, 397, 400, 400, 503, 503, 507, 507, 507, 507, 511, 511, 604, 604, 631, 631, 645, 645, 648, 648, 694, 694, 696, 696, 697, 697, 698, 698, 718, 718, 718, 718, 719, 719, 721, 721, 759, 759, 766, 766, 792, 792, 793, 793, 837, 837, 837, 837, 850, 850, 850, 850, 1088, 1088, 1089, 1089, 1089, 1089, 1090, 1090, 1366, 1366, 1383, 1383, 1400, 1400, 1417, 1417, 1488, 1488, 1498, 1498, 1516, 1516, 1557, 1557], "q = (1/2, 0, 1/2)": [56, 56, 56, 56, 72, 72, 72, 72, 86, 86, 86, 86, 100, 100, 100, 100, 101, 101, 101, 101, 118, 118, 118, 118, 134, 134, 134, 134, 144, 144, 144, 144, 155, 155, 155, 155, 162, 162, 162, 162, 165, 165, 165, 165, 168, 168, 168, 168, 173, 173, 173, 173, 182, 182, 182, 182, 188, 188, 188, 188, 206, 206, 206, 206, 210, 210, 210, 210, 220, 220, 220, 220, 225, 225, 225, 225, 227, 227, 227, 227, 239, 239, 239, 239, 257, 257, 257, 257, 263, 263, 263, 263, 269, 269, 269, 269, 272, 272, 272, 272, 292, 292, 292, 292, 314, 314, 314, 314, 370, 370, 370, 370, 378, 378, 378, 378, 405, 405, 405, 405, 505, 505, 505, 505, 506, 506, 506, 506, 620, 620, 620, 620, 646, 646, 646, 646, 694, 694, 694, 694, 697, 697, 697, 697, 719, 719, 719, 719, 719, 719, 719, 719, 767, 767, 767, 767, 794, 794, 794, 794, 845, 845, 845, 845, 847, 847, 847, 847, 1088, 1088, 1088, 1088, 1089, 1089, 1089, 1089, 1375, 1375, 1375, 1375, 1411, 1411, 1411, 1411, 1502, 1502, 1502, 1502, 1508, 1508, 1508, 1508], "q = (1/2, 1/2, 1/2)": [58, 58, 58, 58, 72, 72, 72, 72, 82, 82, 82, 82, 102, 102, 102, 102, 102, 102, 102, 102, 131, 131, 131, 131, 135, 135, 135, 135, 146, 146, 146, 146, 152, 152, 152, 152, 157, 157, 157, 157, 158, 158, 158, 158, 172, 172, 172, 172, 175, 175, 175, 175, 180, 180, 180, 180, 192, 192, 192, 192, 206, 206, 206, 206, 207, 207, 207, 207, 219, 219, 219, 219, 220, 220, 220, 220, 237, 237, 237, 237, 238, 238, 238, 238, 258, 258, 258, 258, 259, 259, 259, 259, 267, 267, 267, 267, 282, 282, 282, 282, 284, 284, 284, 284, 312, 312, 312, 312, 369, 369, 369, 369, 378, 378, 378, 378, 410, 410, 410, 410, 502, 502, 502, 502, 505, 505, 505, 505, 621, 621, 621, 621, 645, 645, 645, 645, 695, 695, 695, 695, 696, 696, 696, 696, 719, 719, 719, 719, 719, 719, 719, 719, 767, 767, 767, 767, 793, 793, 793, 793, 846, 846, 846, 846, 846, 846, 846, 846, 1089, 1089, 1089, 1089, 1089, 1089, 1089, 1089, 1390, 1390, 1390, 1390, 1400, 1400, 1400, 1400, 1503, 1503, 1503, 1503, 1508, 1508, 1508, 1508], "q = (1/2, 0, 0)": [58, 58, 60, 60, 70, 70, 76, 76, 83, 83, 86, 86, 92, 92, 94, 94, 99, 99, 106, 106, 113, 113, 131, 131, 137, 137, 137, 137, 143, 143, 144, 144, 148, 148, 151, 151, 151, 151, 157, 157, 168, 168, 170, 170, 171, 171, 173, 173, 176, 176, 178, 178, 179, 179, 183, 183, 188, 188, 197, 197, 202, 202, 202, 202, 209, 209, 212, 212, 212, 212, 218, 218, 224, 224, 225, 225, 225, 225, 231, 231, 242, 242, 244, 244, 255, 255, 258, 258, 260, 260, 265, 265, 267, 267, 273, 273, 276, 276, 280, 280, 286, 286, 292, 292, 311, 311, 311, 311, 368, 368, 372, 372, 378, 378, 378, 378, 403, 403, 406, 406, 501, 501, 505, 505, 505, 505, 509, 509, 617, 617, 622, 622, 646, 646, 647, 647, 693, 693, 696, 696, 697, 697, 698, 698, 717, 717, 719, 719, 719, 719, 721, 721, 763, 763, 771, 771, 793, 793, 796, 796, 844, 844, 845, 845, 846, 846, 850, 850, 1088, 1088, 1088, 1088, 1089, 1089, 1089, 1089, 1373, 1373, 1376, 1376, 1413, 1413, 1415, 1415, 1489, 1489, 1492, 1492, 1512, 1512, 1520, 1520], "q = (0, 1/2, 1/2)": [59, 59, 59, 59, 64, 64, 64, 64, 79, 79, 79, 79, 96, 96, 96, 96, 121, 121, 121, 121, 131, 131, 131, 131, 139, 139, 139, 139, 144, 144, 144, 144, 149, 149, 149, 149, 155, 155, 155, 155, 164, 164, 164, 164, 173, 173, 173, 173, 176, 176, 176, 176, 179, 179, 179, 179, 195, 195, 195, 195, 200, 200, 200, 200, 208, 208, 208, 208, 215, 215, 215, 215, 224, 224, 224, 224, 226, 226, 226, 226, 236, 236, 236, 236, 249, 249, 249, 249, 262, 262, 262, 262, 267, 267, 267, 267, 286, 286, 286, 286, 298, 298, 298, 298, 315, 315, 315, 315, 374, 374, 374, 374, 386, 386, 386, 386, 406, 406, 406, 406, 504, 504, 504, 504, 512, 512, 512, 512, 615, 615, 615, 615, 646, 646, 646, 646, 695, 695, 695, 695, 696, 696, 696, 696, 718, 718, 718, 718, 720, 720, 720, 720, 761, 761, 761, 761, 792, 792, 792, 792, 837, 837, 837, 837, 850, 850, 850, 850, 1088, 1088, 1088, 1088, 1090, 1090, 1090, 1090, 1391, 1391, 1391, 1391, 1399, 1399, 1399, 1399, 1492, 1492, 1492, 1492, 1534, 1534, 1534, 1534], "q = (1/2, 1/2, 0)": [59, 59, 59, 59, 71, 71, 71, 71, 82, 82, 82, 82, 100, 100, 100, 100, 106, 106, 106, 106, 122, 122, 122, 122, 140, 140, 140, 140, 145, 145, 145, 145, 153, 153, 153, 153, 157, 157, 157, 157, 164, 164, 164, 164, 166, 166, 166, 166, 171, 171, 171, 171, 184, 184, 184, 184, 194, 194, 194, 194, 204, 204, 204, 204, 208, 208, 208, 208, 215, 215, 215, 215, 225, 225, 225, 225, 234, 234, 234, 234, 242, 242, 242, 242, 253, 253, 253, 253, 263, 263, 263, 263, 273, 273, 273, 273, 279, 279, 279, 279, 284, 284, 284, 284, 309, 309, 309, 309, 370, 370, 370, 370, 378, 378, 378, 378, 410, 410, 410, 410, 502, 502, 502, 502, 506, 506, 506, 506, 621, 621, 621, 621, 645, 645, 645, 645, 695, 695, 695, 695, 696, 696, 696, 696, 718, 718, 718, 718, 720, 720, 720, 720, 767, 767, 767, 767, 794, 794, 794, 794, 845, 845, 845, 845, 847, 847, 847, 847, 1089, 1089, 1089, 1089, 1089, 1089, 1089, 1089, 1387, 1387, 1387, 1387, 1405, 1405, 1405, 1405, 1490, 1490, 1490, 1490, 1517, 1517, 1517, 1517]}, "dispersion_cm-1": {"(ζ, 0, 0)": {"ζ = 0": [0, 0, 0, 59, 64, 71, 72, 73, 80, 84, 89, 89, 96, 98, 105, 109, 111, "…", 1496, 1499, 1510, 1530, 1559], "ζ = 1/4*": [35, 37, 47, 62, 64, 67, 71, 72, 83, 86, 87, 87, 90, 99, 101, 102, "…", 1497, 1501, 1508, 1524, 1546], "ζ = 1/2": [58, 58, 60, 60, 70, 70, 76, 76, 83, 83, 86, 86, 92, 92, 94, 94, 99, 99, 105, 105, 113, 113, 131, 131, 137, 137, 137, 137, 143, 143, "…", 1415, 1415, 1489, 1489, 1492, 1492, 1512, 1512, 1520, 1520]}, "(0, ζ, 0)": {"ζ = 0": [0, 0, 0, 59, 64, 71, 73, 73, 80, 84, 89, 89, 96, 98, 105, 108, 109, 114, "…", 1499, 1510, 1511, 1530, 1559], "ζ = 1/4*": [20, 23, 39, 56, 65, 67, 71, 73, 80, 82, 83, 87, 95, 99, 102, "…", 1499, 1511, 1511, 1535, 1555], "ζ = 1/2": [39, 39, 46, 46, 73, 73, 74, 74, 77, 77, 83, 83, 88, 88, 101, 101, 114, 114, 124, 124, 124, 124, 129, 129, 131, 131, 139, 139, 144, 144, "…", 1433, 1433, 1485, 1485, 1497, 1497, 1511, 1511, 1545, 1545]}, "(0, 0, ζ)": {"ζ = 0": [0, 0, 0, 59, 64, 71, 72, 73, 80, 84, 89, 90, 96, 98, 105, 108, 109, "…", 1499, 1510, 1530, 1555, 1559], "ζ = 1/4*": [21, 24, 41, 54, 62, 69, 72, 74, 83, 85, 87, 91, 97, 97, 101, "…", 1505, 1506, 1527, 1556, 1559], "ζ = 1/2": [40, 40, 46, 46, 70, 70, 71, 71, 83, 83, 93, 93, 95, 95, 100, 100, 117, 117, 117, 117, 123, 123, 124, 124, 131, 131, 139, 139, 141, 141, "…", 1417, 1417, 1488, 1488, 1498, 1498, 1516, 1516, 1557, 1557]}}, "density_of_states": {"bin_width_cm-1": 100, "percent_of_modes": [8, 24, 22, 7, 2, 4, 8, 8, 4, 0, 4, 0, 0, 3, 3, 2]}, "mean_frequency_cm-1": 469, "mean_frequency_by_element_cm-1": {"Ca": 203, "C": 1000, "Te": 180, "O": 473}, "debye_temperature_of_the_mean_frequency_K": 899, "widest_gap_cm-1": 273, "branch_groups": [{"branches": 108, "range_cm-1": [0, 333], "kinetic_energy_percent": {"O": 54, "Ca": 22, "Te": 20}}, {"branches": 12, "range_cm-1": [365, 424], "kinetic_energy_percent": {"O": 93}}, {"branches": 8, "range_cm-1": [491, 553], "kinetic_energy_percent": {"O": 94}}, {"branches": 8, "range_cm-1": [598, 650], "kinetic_energy_percent": {"O": 93}}, {"branches": 8, "range_cm-1": [693, 698], "kinetic_energy_percent": {"O": 92}}, {"branches": 8, "range_cm-1": [717, 721], "kinetic_energy_percent": {"O": 92}}, {"branches": 8, "range_cm-1": [756, 796], "kinetic_energy_percent": {"O": 90}}, {"branches": 8, "range_cm-1": [837, 851], "kinetic_energy_percent": {"C": 78, "O": 22}}, {"branches": 8, "range_cm-1": [1087, 1091], "kinetic_energy_percent": {"O": 99}}, {"branches": 8, "range_cm-1": [1364, 1433], "kinetic_energy_percent": {"C": 74, "O": 26}}, {"branches": 8, "range_cm-1": [1482, 1559], "kinetic_energy_percent": {"C": 71, "O": 28}}], "zero_point_energy_meV_per_atom": 87.2, "vibrational_free_energy_meV_per_atom": {"50 K": 87, "100 K": 85, "200 K": 76, "298 K": 59, "600 K": -24, "1000 K": -186}, "vibrational_entropy_J_per_K_mol_atoms": {"50 K": 1.4, "100 K": 5.3, "200 K": 13.0, "298 K": 19.3, "600 K": 32.9, "1000 K": 44.5}, "isochoric_heat_capacity_J_per_K_mol_atoms": {"50 K": 3.1, "100 K": 8.3, "200 K": 14.0, "298 K": 17.1, "600 K": 21.6, "1000 K": 23.5}, "isochoric_specific_heat_at_298_K_J_per_g_K": 0.527, "mean_on_site_force_constant_N_per_m": {"Ca": 111, "C": 880, "Te": 437, "O": 320}, "rms_displacement_along_one_axis_at_298_K_Å": {"Ca": 0.09, "C": 0.088, "Te": 0.082, "O": 0.106}, "rms_displacement_along_one_axis_at_0_K_Å": {"Ca": 0.049, "C": 0.053, "Te": 0.035, "O": 0.062}, "rms_displacement_by_axis_at_298_K_Å": {"Ca": {"a": 0.098, "b": 0.087, "c": 0.086}, "C": {"a": 0.095, "b": 0.088, "c": 0.08}, "Te": {"a": 0.082, "b": 0.083, "c": 0.08}, "O": {"a": 0.118, "b": 0.099, "c": 0.099}}}, "ground_state": {"method": "r²SCAN", "program": "dft", "energy_above_hull_meV_per_atom": 0, "magnetic_order": "none"}, "notes_on_the_results": {"notes": ["The optical frequencies at Γ are without the shift of the longitudinal modes, which takes none above the highest.", "The zone's boundary is listed only where a wave doubles the cell. The softest mode there has 56% of its kinetic energy on Te, 29% on O and 11% on Ca, and moves the atoms mostly along c."]}, "run_times": {"this_property": ["r²SCAN single point, 217 runs: from 15 s (64 atoms, 16 k-points) to 2.1 min (128 atoms, 8 k-points) on 16 vCPUs, summing to 2.5 h.", "r²SCAN DFPT permittivity and Born charges with their ground state (64 atoms, 12 k-points, further k-points of its own for the field's response): 56 s on 16 vCPUs (AMD EPYC).", "phonopy, phonon spectrum and thermal properties from given force constants (64 atoms): 19 s on 4 vCPUs (AMD EPYC).", "phonopy, phonon density of states from given force constants (64 atoms): 7 s on 4 vCPUs (AMD EPYC).", "phonopy, phonon dispersion from given force constants (64 atoms): 4 s on 4 vCPUs (AMD EPYC).", "Together these used 41 vCPU-hours."]}}